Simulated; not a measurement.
{"formula": "LuScNi4", "space_group": "F-43m", "property": "optical response and colour of a metal", "method": {"name": "r²SCAN", "program": "dft", "known_error": "In our tests on 21 metals, its reflectance near 633 nm missed the measured one by 4 percentage points in the median, but by 19 to 28 in copper, TiN and AuAl₂, and in an earlier test by 38 in VN."}, "notes": ["The spectrum is that of independent particles, without local fields or spin–orbit coupling. The free electrons' damping isn't calculated, but taken as 0.1 eV. The transitions between bands are smeared by 0.1 eV, and their lifetimes, which would smooth peaks and dips, are left out.", "A reflectance is a flat surface's at normal incidence, and the colour is that of its mirror reflection in daylight. They and ε are means over polarisations. The film is free-standing and has that mean ε, and the sunlight is AM1.5G. The sphere is far smaller than the wavelength, and a value for a range is a mean over photon energy.", "The lowest plasmon is taken as the first energy at which ε₁ rises through zero with an ε₂ under 2, or under 5 if that zero is sharp. The strongest peak of energy loss can lie far higher. Over 8 eV ε₁ often grazes zero, so the plasmon can be many eV wide, and another zero could have counted. Its energy hasn't been tested against measurement."], "values": {"unscreened_plasma_energy_of_free_electrons_eV": 3.34, "lowest_plasmon_eV": 9.84, "interband_onset_eV": null, "reflectance_percent": {"450 nm": 58, "550 nm": 62, "633 nm": 71, "650 nm": 71}, "permittivity_at_633_nm": {"ε1": -17, "ε2": 27}, "interband_ε2": {"0.5 eV": 81, "0.75 eV": 83, "1 eV": 38, "1.25 eV": 33, "1.5 eV": 38, "2 eV": 24, "3 eV": 11, "5 eV": 8.3}, "plasmonic_quality_−ε1/ε2_at_633_nm": 0.62, "colour_CIELAB": {"L*": 84, "a*": 5, "b*": 6, "C*": 7}, "sunlight_absorbed_by_an_opaque_piece_percent": 36, "daylight_through_a_10_nm_film_percent": 23, "absorption_of_a_small_sphere_in_water_um2_per_um3": {"400 to 700 nm": 16, "700 to 1350 nm": 3.8}, "mean_interband_ε2_from_800_to_2500_nm": 53}, "structure": {"cell": {"a": 6.926}, "sites": [["Lu", "4a", 0, 0, 0], ["Sc", "4c", 0.25, 0.25, 0.25], ["Ni", "16e", 0.6248, 0.6248, 0.6248]], "relaxed_in": "r²SCAN", "starting_structure": "a calculated one from the Alexandria database"}, "ground_state": {"method": "r²SCAN", "program": "dft", "energy_above_hull_meV_per_atom": 1, "magnetic_order": "none"}, "notes_on_the_results": {"notes": ["The mean ε₁ first rises through zero at 0.39 eV, but with an ε₂ of 96 that is too damped to count as a plasmon. The lowest zero that is sharp, or has little loss, is the plasmon at 9.84 eV.", "Up to 8 eV, the mean ε₂ of the transitions between bands has a local peak of 12 at 3.7 eV. It is already over 1 at 0.3 eV, the lowest energy that is looked at, so no onset is given. A clear window, in which it stays under 1 just above the plasmon, is looked for only where the plasmon lies under 5 eV.", "The absorption of a small sphere of it in water has no strong, clear peak between 0.5 and 5 eV, but rises to 63 μm² per μm³ by 5 eV. The sphere's plasmon needs ε₁ near −3.5 and a small ε₂."]}, "run_times": {"this_property": ["r²SCAN single point with independent-particle optics (6 atoms, 9×9×9 k-mesh, 112 bands, k·p interpolation between the k-points): 62 s on 4 vCPUs (Intel Xeon)."]}}